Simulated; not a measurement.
{"formula": "IrAl", "space_group": "Pm-3m", "property": "electron–phonon coupling and superconductivity", "method": {"name": "Harmonic phonons and their coupling to the electrons by linear response in PBEsol, with spin–orbit coupling, and then the isotropic Eliashberg equations, with an assumed μ* of 0.13, the conventional value (arXiv:cond-mat/9604124), which we take at the phonons' root mean square energy", "program": "dft", "known_error": "In our tests on 11 heavy superconductors it gave 0.4 to 3.4 times the measured transition temperatures, and typically 0.8 times."}, "notes": ["The mesh of phonons stands for a supercell 13 Å wide. The electrons' smearing of 0.4 eV, with which the phonons were calculated, can hide a weak charge-density wave. For the sums over the Fermi surface, the phonons and their coupling were interpolated onto a much denser mesh.", "A transition temperature of zero means that none was found down to 0.1 K.", "It's in PBEsol since we don't run r²SCAN's linear response with spin–orbit coupling."], "caution": "Some of these results are doubtful; see the notes after them.", "values": {"electron_phonon_coupling_lambda": 0.1, "lambda_by_the_element_that_moves": {"Ir": 0.08, "Al": 0.02}, "three_lowest_branches_share_of_lambda_percent": 84, "most_strongly_coupled_share_of_the_zone_that_gives_half_of_lambda_percent": 13, "superconducting_temperature_K": 0.0, "superconducting_temperature_at_other_mu_star_K": {"0.10": 0, "0.16": 0}, "superconducting_temperature_anisotropic_K": 0.0, "sommerfeld_coefficient_with_phonon_enhancement_mJ_per_K2_per_mol_of_formula_units": 1.0, "states_of_both_spins_at_fermi_level_per_eV_per_atom": 0.2, "plasma_energy_eV": 4.0, "root_mean_square_fermi_speed_1e6_m_per_s": 0.65, "coupling_weighted_logarithmic_mean_phonon_energy_meV": 14, "coupling_weighted_root_mean_square_phonon_energy_meV": 22, "lambda_times_mean_square_phonon_energy_meV2": 46, "phonon_energy_below_which_half_of_lambda_lies_meV": 15, "highest_phonon_energy_meV": 54}, "structure": {"cell": {"a": 2.993}, "sites": [["Ir", "1a", 0, 0, 0], ["Al", "1b", 0.5, 0.5, 0.5]], "relaxed_in": "r²SCAN", "starting_structure": "a calculated one from the Materials Project"}, "ground_state": {"method": "r²SCAN", "program": "dft", "energy_above_hull_meV_per_atom": 0, "magnetic_order": "none"}, "notes_on_the_results": {"notes": ["The values aren't for the structure given, but for the one to which it relaxes again in PBEsol without spin–orbit coupling, where its volume is 0.4% smaller.", "With an eighth of the points on the mesh for the Fermi surface, λ comes out 2% higher. The full mesh's density of states is within 3% of the converged one. The phonons' own mesh wasn't refined. At q = (0.5, 0, 0) and q = (0.5, 0.5, 0) in the reciprocal axes of the cell that is given, where a distortion would double the primitive cell, the phonons are merely interpolated, so an instability there could be missed."]}, "run_times": {"this_property": ["PBEsol single point (2 atoms, 500 k-points): 3 s on 4 vCPUs (Intel Xeon).", "PBEsol relaxation, 2 runs (2 atoms): 5 s (3,456 k-points, 5 steps) and 6 s (8,788 k-points, 4 steps) on 4 vCPUs (Intel Xeon).", "PBEsol+SOC DFPT electron–phonon coupling with its ground state, Boltzmann resistivity and Eliashberg equations (2 atoms, 1,458 k-points, 54-point q-mesh, 27,648-point fine k- and q-mesh): 8.4 min on 16 vCPUs (AMD EPYC).", "Together these used 2.3 vCPU-hours."]}}